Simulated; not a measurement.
{"formula": "Li2Mg2RhPdZn2", "space_group": "P-4m2", "property": "electric field gradients and quadrupole couplings", "method": {"name": "r²SCAN", "program": "our DFT code", "known_error": "In our tests on 74 crystals, 83 quadrupole couplings of various elements lay typically 10% from the measured ones, and within 25% four times in five, though small ones can be far off."}, "notes": ["The gradients are for atoms at rest. Vzz is the tensor's principal value of largest size. A coupling is the size of eQVzz/h, for the isotope's tabulated quadrupole moment Q (Stone, IAEA, INDC(NDS)-0833, 2021). A site's number counts its element's sites in the structure's order.", "The gradient at Pd is what is left of large parts that cancel. In our repeats of gradients over 0.3 × 10²¹ V/m² that passed our other checks, our DFT code's and VASP's sizes differed by over a quarter at 3 of 36 sites of Pd and 12 of 55 of Pt."], "caution": "Some of these results are doubtful; see the notes after them.", "structure": {"cell": {"a": 4.343, "c": 6.232}, "sites": [["Li", "1a", 0, 0, 0], ["Li", "1c", 0.5, 0.5, 0.5], ["Mg", "2g", 0, 0.5, 0.2466], ["Rh", "1b", 0.5, 0.5, 0], ["Pd", "1d", 0, 0, 0.5], ["Zn", "2g", 0, 0.5, 0.7598]], "relaxed_in": "r²SCAN", "starting_structure": "a calculated one from the Open Quantum Materials Database"}, "values": {"sites": {"Li1": {"Vzz_1e21_V_per_m2": 0.07, "asymmetry": 0.0, "isotope": "7Li", "quadrupole_coupling_size_MHz": 0.07, "highest_NQR_line_MHz": 0.035}, "Li2": {"Vzz_1e21_V_per_m2": -0.05, "asymmetry": 0.0, "isotope": "7Li", "quadrupole_coupling_size_MHz": 0.049, "highest_NQR_line_MHz": 0.025}, "Mg": {"Vzz_1e21_V_per_m2": -0.36, "asymmetry": 0.79, "isotope": "25Mg", "quadrupole_coupling_size_MHz": 1.73, "highest_NQR_line_MHz": 0.474}, "Rh": {"Vzz_1e21_V_per_m2": -0.71, "asymmetry": 0.0}, "Pd": {"Vzz_1e21_V_per_m2": 0.78, "asymmetry": 0.0, "isotope": "105Pd", "quadrupole_coupling_size_MHz": 12.5, "highest_NQR_line_MHz": 3.75}, "Zn": {"Vzz_1e21_V_per_m2": -1.81, "asymmetry": 0.88, "Vzz_axis": "at right angles to c", "isotope": "67Zn", "quadrupole_coupling_size_MHz": 5.33, "highest_NQR_line_MHz": 1.44}}}, "ground_state": {"method": "r²SCAN", "program": "our DFT code", "energy_above_hull_meV_per_atom": 6, "magnetic_order": "none"}, "notes_on_the_results": {"notes": ["At Li1, Li2, Mg, Rh and Pd, a coarser mesh of k-points may change the gradient by up to a quarter, or by 0.04 × 10²¹ V/m² where it is small.", "Where the asymmetry is near 1, Vzz's sign and axis say little."]}, "run_times": {"this_property": ["Our DFT code, r²SCAN single point with electric field gradients (8 atoms, 3,388 k-points): 71 s on 16 vCPUs (Intel Xeon).", "Our DFT code, r²SCAN single point with electric field gradients (8 atoms, 1,620 k-points): 47 s on 4 vCPUs (Intel Xeon).", "Together these used 22 vCPU-minutes."]}}